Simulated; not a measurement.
{"formula": "Ba2U3S9", "space_group": "C2/c", "property": "relaxed structure and formation energy", "method": {"name": "r²SCAN+rVV10", "program": "dft", "known_error": "On compounds of Pa to Cm in our tests, with or without rVV10, it missed over 50 measured formation enthalpies by 0.07 to 0.08 eV per atom and 147 volumes by 2.2% on average. Its competing phases and elements may have used any of our builds. Put on one zero, their energies agreed within 0.13 meV per atom in nine of ten, but about one magnetic run in fifty ended in another state."}, "notes": ["A learned potential took the relaxation's first steps, and DFT finished it. No distortion of lower symmetry was looked for, except any that an order of spins or orbitals brings, so the crystal may be unstable against one.", "The values with spin–orbit coupling rest on a further run, with no atom moved and the spins started along c. All the others leave it out. With Pa to Cm we haven't tested the coupling's effect on the formation energy against measurement, and it can differ much between functionals and between programs.", "The hull is built from a list of measured and predicted phases of these elements, in the same method. Most of those were relaxed by a learned potential and then loosely by DFT, which in a few left the potential's cell as it was.", "In our tests the cohesive energies of Th to Cm missed by up to 1 eV per atom.", "A label such as U1 counts that element's sites, in the structure's order.", "The formation energy is relative to bcc Ba, α-U and orthorhombic S₈.", "Our list of phases has no other structure of this formula, so none was compared.", "A partly filled 5f shell has several states in r²SCAN, and a calculation can end in one that is up to 0.1 eV per atom above the lowest, with another gap and another ranking of the magnetic orders.", "The moments on uranium are the spins alone, without the orbital moment, which opposes the spin and is usually as large or larger. The real moments on uranium, and their order, may be quite different, or they may vanish.", "Uranium has no stable isotope, so this crystal is radioactive.", "Its gap is called direct or indirect in the zone of the magnetic cell, which is twice as large as the crystal's primitive cell and folds its bands. r²SCAN puts the filled 5f levels of uranium too high and the empty ones too low, so the real gap may be much wider than r²SCAN's.", "r²SCAN+rVV10 can choose the wrong magnetic order, or give one to a crystal that really has none."], "caution": "Some of these results are doubtful; see the notes after them.", "structure": {"cell": {"a": 11.926, "b": 13.079, "c": 10.827, "beta": 111.25}, "sites": [["Ba", "8f", 0.1854, 0.0063, 0.2485], ["U", "4c", 0.25, 0.25, 0], ["U", "8f", 0.0806, 0.2522, 0.4944], ["S", "4e", 0, 0.1775, 0.25], ["S", "8f", 0.0698, 0.1172, 0.9529], ["S", "8f", 0.1026, 0.3762, 0.0466], ["S", "8f", 0.1631, 0.2956, 0.7484], ["S", "8f", 0.2391, 0.3788, 0.4612]], "relaxed_in": "r²SCAN+rVV10", "before_relaxation": {"source": "a calculated one from the Alexandria database", "space_group": "C2/c", "cell": {"a": 11.908, "b": 13.432, "c": 10.857, "beta": 111.33}, "sites": [["Ba", "8f", 0.1902, 0.0089, 0.2505], ["U", "4c", 0.25, 0.25, 0], ["U", "8f", 0.0801, 0.2489, 0.4947], ["S", "4e", 0, 0.1758, 0.25], ["S", "8f", 0.07, 0.1185, 0.9536], ["S", "8f", 0.1002, 0.3718, 0.0472], ["S", "8f", 0.1628, 0.2933, 0.7466], ["S", "8f", 0.2363, 0.3761, 0.46]]}}, "values": {"formation_energy_eV_per_atom": -1.886, "energy_above_hull_meV_per_atom": 50, "cohesive_energy_eV_per_atom": 5.47, "band_gap_eV": 0.21, "gap_is_direct": true, "least_direct_gap_eV": 0.21, "density_g_per_cm3": 5.39, "volume_Å3_per_atom": 28.11, "magnetic_order": "antiferromagnetic", "kind_of_order_is_decided_in_this_method": true, "net_moment_μB_per_formula_unit": 0.0, "formation_energy_with_spin_orbit_eV_per_atom": -1.904, "band_gap_with_spin_orbit_eV": 0.15, "dimensions_of_bonding": 3, "is_polar": false, "nearest_neighbours_Å": {"U–S": 2.59, "Ba–S": 3.15}, "neighbours": {"Ba": "8 S at 3.15 to 3.44 Å [1 more S at 3.96 Å]", "U1": "6 S (2 at 2.59, 2 at 2.61 and 2 at 2.66 Å) [US₆ octahedron, angles 84 to 96°]", "U2": "6 S at 2.62 to 2.72 Å [US₆ octahedron, angles 82 to 101°]", "S1": "2 U at 2.65 Å (137° apart) and 2 Ba at 3.15 Å", "S2": "2 U at 2.66 and 2.72 Å (95° apart) and 3 Ba (1 at 3.32, 1 at 3.41 and 1 at 3.44 Å)", "S3": "2 U at 2.59 and 2.63 Å (99° apart) and 1 Ba at 3.18 Å", "S4": "2 U at 2.61 and 2.62 Å (154° apart) and 1 Ba at 3.15 Å", "S5": "2 U at 2.63 and 2.65 Å (98° apart) and 2 Ba at 3.20 and 3.30 Å"}, "shortest_distances_of_other_pairs_Å": {"U–U": 3.97}, "lowest_mixture_of_other_formulas": [{"formula": "BaU2S5", "space_group": "P2_1/c", "share_of_atoms": 0.857, "formation_energy_eV_per_atom": -2.038, "structure_is_from": "the Materials Project"}, {"formula": "BaS3", "space_group": "P-42_1m", "share_of_atoms": 0.143, "formation_energy_eV_per_atom": -1.321, "structure_is_from": "the Materials Project"}], "energy_above_that_mixture_meV_per_atom": 50}, "notes_on_the_results": {"notes": ["Through its 8 S, Ba shares a face with 1 Ba, edges with 3 Ba and 6 U, and corners with 4 U. Through its 6 S, U1 shares edges with 4 Ba and 2 U, and corners with 2 Ba and 2 U (U–S–U 154°). Through its 6 S, U2 shares edges with 4 Ba and 2 U, and corners with 3 Ba and 2 U (U–S–U 137 to 154°).", "Spin–orbit coupling changes the gap by at most a third, and on average narrows the direct gaps by under a third of the least one, so the bands are taken not to be inverted by it. Its band edges weren't searched for again with spin–orbit coupling, so its gap with that may be too wide."]}, "run_times": {"relaxation_and_ground_state": ["The learned potential PET-OMat, first guess at the structure, which DFT may not use (28 atoms): 10 s on 4 vCPUs (AMD EPYC).", "r²SCAN+rVV10 single point, 34 runs: from 16 s (28 atoms, 12 k-points, spin-polarised) to 8.1 min (112 atoms, 24 k-points, spin-polarised, light settings) on 16 vCPUs, summing to 68 min.", "r²SCAN+rVV10 relaxation, 5 runs (28 atoms, spin-polarised): from 7.2 min (30 k-points, 4 steps) to 31 min (30 k-points, 8 steps) on 16 vCPUs (Intel Xeon), summing to 1.7 h.", "r²SCAN+rVV10 relaxation (28 atoms, 30 k-points, spin-polarised, 8 steps): 33 min on 32 vCPUs (Intel Xeon).", "r²SCAN+rVV10 relaxation, with its SCF unconverged (28 atoms, 30 k-points, spin-polarised): 9.3 min on 16 vCPUs (Intel Xeon).", "r²SCAN+rVV10 single point with band energies, 3 runs (56 atoms, spin-polarised): from 97 s (8 k-points, bands at 14 k-points) to 4.4 min (36 k-points, bands at 69 k-points) on 16 vCPUs (Intel Xeon), summing to 9.5 min.", "r²SCAN+rVV10+SOC single point with band energies (56 atoms, 8 k-points, bands at 14 k-points): 11 min on 16 vCPUs (Intel Xeon).", "Together these used 70 vCPU-hours."]}}